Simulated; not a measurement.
{"formula": "Ti2Ni2PtCuAl2", "space_group": "P-4m2", "property": "relaxed structure and formation energy", "method": {"name": "r²SCAN", "program": "dft", "known_error": "On alloys and other crystals with few anions or none in our tests, it missed measured formation enthalpies by 0.05 eV per atom and volumes by 1.5% on average. Its competing phases and elements may have used any of our builds. Put on one zero, their energies agreed within 0.13 meV per atom in nine of ten, but about one magnetic run in fifty ended in another state."}, "notes": ["A learned potential took the relaxation's first steps, and DFT finished it. No distortion of lower symmetry was looked for, except any that an order of spins or orbitals brings, so the crystal may be unstable against one.", "The values with spin–orbit coupling rest on a further run, with no atom moved. All the others leave it out.", "The hull is built from a list of measured and predicted phases of these elements, in the same method. Most of those were relaxed by a learned potential and then loosely by DFT, which in a few left the potential's cell as it was.", "In our tests the cohesive energies of 22 transition metals missed by 0.4 eV per atom on average, and a compound carries its elements' errors in proportion.", "The states at the Fermi level are averaged over about 0.1 eV.", "A label such as Ni1 counts that element's sites, in the structure's order.", "The formation energy is relative to ω-Ti (lower in r²SCAN than its usual form), ferromagnetic fcc Ni, fcc Pt, fcc Cu and fcc Al.", "Our list of phases has no other structure of this formula, so none was compared."], "structure": {"cell": {"a": 4.205, "c": 6.07}, "sites": [["Ti", "2g", 0, 0.5, 0.2572], ["Ni", "1a", 0, 0, 0], ["Ni", "1c", 0.5, 0.5, 0.5], ["Pt", "1b", 0.5, 0.5, 0], ["Cu", "1d", 0, 0, 0.5], ["Al", "2g", 0, 0.5, 0.7425]], "relaxed_in": "r²SCAN", "before_relaxation": {"source": "a calculated one from the Open Quantum Materials Database", "space_group": "P-4m2", "cell": {"a": 4.236, "c": 6.041}, "sites": [["Ti", "2g", 0, 0.5, 0.2563], ["Ni", "1a", 0, 0, 0], ["Ni", "1c", 0.5, 0.5, 0.5], ["Pt", "1b", 0.5, 0.5, 0], ["Cu", "1d", 0, 0, 0.5], ["Al", "2g", 0, 0.5, 0.7433]]}}, "values": {"formation_energy_eV_per_atom": -0.659, "energy_above_hull_meV_per_atom": 44, "cohesive_energy_eV_per_atom": 5.09, "band_gap_eV": 0.0, "states_at_fermi_level_per_eV_per_atom": 0.57, "unenhanced_sommerfeld_coefficient_mJ_per_K2_per_mol_of_atoms": 1.34, "density_g_per_cm3": 8.13, "volume_Å3_per_atom": 13.42, "magnetic_order": "none", "formation_energy_with_spin_orbit_eV_per_atom": -0.656, "band_gap_with_spin_orbit_eV": 0.0, "states_at_fermi_level_with_spin_orbit_per_eV_per_atom": 0.57, "dimensions_of_bonding": 3, "is_polar": false, "nearest_neighbours_Å": {"Cu–Al": 2.57, "Ni–Al": 2.57, "Ti–Ni": 2.57, "Ti–Pt": 2.62}, "neighbours": {"Ti": "4 Ni (2 at 2.57 and 2 at 2.62 Å), 2 Cu at 2.57 Å, 2 Pt at 2.62 Å and 5 Al (1 at 2.95 and 4 at 2.97 Å)", "Ni1": "4 Ti at 2.62 Å, 4 Al at 2.62 Å, 4 Pt at 2.97 Å and 2 Cu at 3.03 Å", "Ni2": "4 Al at 2.57 Å, 4 Ti at 2.57 Å, 4 Cu at 2.97 Å and 2 Pt at 3.03 Å", "Pt": "4 Ti at 2.62 Å, 4 Al at 2.62 Å and 6 Ni (4 at 2.97 and 2 at 3.03 Å)", "Cu": "4 Al at 2.57 Å, 4 Ti at 2.57 Å and 6 Ni (4 at 2.97 and 2 at 3.03 Å)", "Al": "4 Ni (2 at 2.57 and 2 at 2.62 Å), 2 Cu at 2.57 Å, 2 Pt at 2.62 Å and 5 Ti (1 at 2.95 and 4 at 2.97 Å)"}, "lowest_mixture_of_other_formulas": [{"formula": "Ni2TiAl", "space_group": "Fm-3m", "share_of_atoms": 0.5, "formation_energy_eV_per_atom": -0.636, "structure_is_from": "the Materials Project"}, {"formula": "TiPtCuAl", "space_group": "F-43m", "share_of_atoms": 0.5, "formation_energy_eV_per_atom": -0.77, "structure_is_from": "OQMD"}], "energy_above_that_mixture_meV_per_atom": 44}, "notes_on_the_results": {"notes": ["No lower state came from starting with parallel or opposed spins."]}, "run_times": {"relaxation_and_ground_state": ["The learned potential PET-OMat, first guess at the structure, which DFT may not use (8 atoms): 12 s on 4 vCPUs (AMD EPYC).", "r²SCAN single point, 9 runs (8 atoms): from 11 s (288 k-points, light settings) to 43 s (810 k-points) on 4 vCPUs (Intel Xeon), summing to 3.7 min.", "r²SCAN single point, 4 runs (16 atoms, spin-polarised, light settings): from 14 s (147 k-points) to 27 s (150 k-points) on 16 vCPUs (Intel Xeon), summing to 87 s.", "r²SCAN relaxation (8 atoms, 384 k-points, 6 steps): 41 s on 4 vCPUs (Intel Xeon).", "r²SCAN single point with band energies (8 atoms, 392 k-points, bands at 207 k-points): 60 s on 4 vCPUs (Intel Xeon).", "r²SCAN single point with density of states (8 atoms, 245 k-points, 1,960-point k-mesh for the density of states): 29 s on 4 vCPUs (Intel Xeon).", "r²SCAN+SOC single point with density of states (8 atoms, 245 k-points, 1,960-point k-mesh for the density of states): 43 s on 16 vCPUs (Intel Xeon).", "Together these used 59 vCPU-minutes."]}}